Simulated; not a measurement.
{"material": "TaPt₂ on α-Ga₂O₃(0001)", "family": "contacts to zinc oxide and gallium oxide", "design": {"semiconductor": "alpha-Ga2O3", "face": "(0001)", "contact": "TaPt2"}, "name": "TaPt₂ on α-Ga₂O₃(0001)", "semiconductor": "alpha-Ga2O3", "semiconductor_face": "(0001)", "contact": "TaPt2", "contact_structure": "relaxed from COD 1523693", "contact_space_group": "Cmcm", "spin": "none, so any magnetic order is left out", "terminating_element": null, "segregated_element": null, "method": "Periodic cells of alternating semiconductor and contact, each with two interfaces and its own orientation of the contact, which takes the strain. The learned potential PET-MAD chose each cell's endings and arrangement. Our DFT code then relaxed all but the semiconductor's middle in r²SCAN (PAW, 480 eV). A barrier joins r²SCAN's Fermi level to the bulk's HSE06 band edges through the electrostatic potential in that middle, with spin–orbit coupling in the valence edge. It and the interface energy are means of the cell's two interfaces. The interface energy is against the bulk semiconductor and the strained contact, whose strain energy is the learned potential's, at the chemical potentials given, which are in the middle of any range that is left free, and against the pure element for any added atoms. That with no reservoir has each cell at the potentials that favour it least, of those that the two crystals allow. A relaxation has settled once its forces are under 0.12 eV/Å and the next step promises under 0.03 eV, or once they are under 0.35 eV/Å and two steps have gained under 0.03 eV.", "check_against_measurements": {"summary": "This method failed its comparison with measurements on such contacts. Against published electron barriers of 28 contacts on ZnO and β-Ga₂O₃, it was 0.57 eV off (root mean square), and 0.28 eV too low on average. The difference between two contacts was 0.75 eV off, which is worse than the 0.25 eV of predicting none, as it makes barriers vary with the metal far more than measured ones do. Compounds and interface energies are unchecked. That comparison came before the search was made to favour stoichiometric faces, and a rerun of most of its cases was still worse than predicting none. The calculated gaps of ZnO and β-Ga₂O₃ are only 2.50 and 4.19 eV, against a measured 3.35 (as quoted in Allen's thesis, University of Canterbury, 2008) and 4.88 (as quoted by Mock et al., Physical Review B 96, 245205, 2017), so hole barriers are probably too low. So these values are this method's, and aren't known to be a real contact's.", "properties": {}}, "notes": ["every interface is clean and at 0 K; the search lets the outer 3 to 4 Å of each crystal mix, which for a reactive metal can take up most or all of the contact, as that may be only 11 Å thick", "the search is short and can miss the lowest arrangement, and the barriers have no image lowering or band bending", "the k-mesh is shifted to leave out the zone's centre, so states at a band's very edge aren't sampled; a negative barrier means that the Fermi level lies in the band, and its size is rough", "VASP supplied the band edges' small steps from the k-mesh to the true extrema, and the spin–orbit shift", "in choosing the cells, any more or less O than a stoichiometric face has was priced at whichever end of the semiconductor's range of chemical potentials favours it least"], "electron_barrier_eV": 0.75, "hole_barrier_eV": 3.87, "hse06_band_gap_eV": 4.62, "interface_energy_J_per_m2": 1.35, "interface_energy_with_no_reservoir_J_per_m2": 1.5, "values_are": "means over the cells", "cells_without_a_result": 0, "barrier_standard_error_eV": 0.16, "barrier_standard_error_is": "from the 0.27 eV by which such a contact's cells usually scatter", "chemical_potentials_against_the_elements_eV": {"Ga": -2.59, "O": -1.72, "Ta": -1.23, "Pt": -0.61}, "cells": [{"contact_face": "(001)", "contact_strains_percent": [3.6, 2.4], "area_angstrom2": 43.0, "formula": "Ga44O66Pt24Ta12", "electron_barrier_eV": 0.82, "hole_barrier_eV": 3.81, "interface_energy_J_per_m2": 1.33, "k_mesh": [6, 4, 1], "largest_force_eV_per_angstrom": 0.082, "relaxation_settled": true, "thickest_mixed_layer_angstrom": 0.0, "contact_atoms": 36, "contact_atoms_over_3.6_angstrom_from_the_semiconductors": 24, "structure_from_the_learned_potential": {"lattice_angstrom": [[4.984, 0.0, 0.0], [0.0, 8.633, 0.0], [3.017, -0.565, 39.51]], "species": ["Ta", "Ta", "Pt", "Pt", "Pt", "Pt", "Pt", "Pt", "Pt", "Pt", "Ta", "Ta", "Ga", "Ga", "O", "O", "O", "O", "O", "O", "Ga", "Ga", "Ga", "Ga", "O", "O", "O", "O", "O", "O", "Ga", "Ga", "Ga", "Ga", "O", "O", "O", "O", "O", "O", "Ga", "Ga", "Ga", "Ga", "O", "O", "O", "O", "O", "O", "Ga", "Ga", "Ga", "Ga", "O", "O", "O", "O", "O", "O", "Ga", "Ga", "Ga", "Ga", "O", "O", "O", "O", "O", "O", "Ga", "Ga", "Ga", "Ga", "O", "O", "O", "O", "O", "O", "Ga", "Ga", "Ga", "Ga", "O", "O", "O", "O", "O", "O", "Ga", "Ga", "Ga", "Ga", "O", "O", "O", "O", "O", "O", "Ga", "Ga", "Ga", "Ga", "O", "O", "O", "O", "O", "O", "Ga", "Ga", "Ga", "Ga", "O", "O", "O", "O", "O", "O", "Ga", "Ga", "Ta", "Ta", "Pt", "Pt", "Pt", "Pt", "Pt", "Pt", "Pt", "Pt", "Ta", "Ta", "Ta", "Ta", "Pt", "Pt", "Pt", "Pt", "Ta", "Ta", "Pt", "Pt", "Pt", "Pt"], "cartesian_positions_angstrom": [[2.638, 4.611, -16.25], [0.146, 0.294, -16.25], [2.687, 1.659, -16.262], [0.195, 5.975, -16.262], [2.683, 7.538, -16.257], [0.191, 3.221, -16.257], [0.634, 7.53, -14.032], [3.126, 3.214, -14.032], [0.627, 1.662, -14.024], [3.12, 5.979, -14.024], [2.978, 0.292, -13.807], [0.486, 4.608, -13.807], [0.21, 0.172, -11.912], [2.702, 4.489, -11.912], [0.746, 4.647, -11.846], [3.238, 0.331, -11.846], [3.32, 6.06, -11.158], [0.827, 1.743, -11.158], [0.956, 7.355, -11.061], [3.448, 3.039, -11.061], [2.501, 1.562, -10.365], [0.009, 5.879, -10.365], [2.45, 7.176, -9.808], [4.942, 2.86, -9.808], [4.001, 1.406, -9.032], [1.508, 5.723, -9.032], [1.782, 0.166, -9.01], [4.274, 4.482, -9.011], [1.695, 2.815, -8.968], [4.187, 7.132, -8.968], [0.017, 8.638, -8.132], [2.509, 4.321, -8.133], [2.498, 1.431, -7.536], [0.005, 5.747, -7.536], [0.778, 7.319, -6.771], [3.27, 3.003, -6.771], [0.754, 1.311, -6.759], [3.246, 5.627, -6.76], [0.989, 4.324, -6.726], [3.482, 0.006, -6.727], [0.006, 2.881, -5.898], [2.498, 7.198, -5.897], [4.981, 0.004, -5.294], [2.489, 4.32, -5.294], [1.737, 8.509, -4.505], [4.227, 1.575, -4.5], [1.518, 2.872, -4.506], [4.229, 4.192, -4.505], [1.735, 5.892, -4.5], [4.01, 7.188, -4.506], [2.492, 1.439, -3.657], [0.0, 5.755, -3.657], [0.0, 2.878, -3.064], [2.492, 7.194, -3.064], [0.757, 4.445, -2.24], [3.249, 2.75, -2.24], [0.979, 1.439, -2.24], [3.249, 0.128, -2.24], [0.757, 7.066, -2.24], [3.471, 5.755, -2.24], [2.492, 4.316, -1.417], [0.0, 0.0, -1.417], [2.492, 1.439, -0.823], [0.0, 5.755, -0.823], [4.228, 1.311, 0.0], [1.736, 3.006, 0.0], [4.005, 4.316, 0.0], [1.736, 5.627, 0.0], [4.228, 7.322, 0.0], [1.513, 8.633, 0.0], [0.0, 2.878, 0.823], [2.492, 7.194, 0.823], [2.492, 4.316, 1.417], [4.984, 8.633, 1.417], [3.249, 5.884, 2.24], [0.757, 4.188, 2.24], [3.471, 2.878, 2.24], [0.757, 1.567, 2.24], [3.249, 8.505, 2.24], [0.979, 7.194, 2.24], [0.0, 5.755, 3.064], [2.492, 1.439, 3.064], [0.0, 2.878, 3.657], [2.492, 7.194, 3.657], [1.736, 2.742, 4.5], [4.229, 4.441, 4.506], [1.518, 5.761, 4.506], [4.227, 7.057, 4.501], [1.736, 0.124, 4.505], [4.01, 1.445, 4.506], [2.49, 4.312, 5.294], [4.981, 8.629, 5.294], [0.007, 5.752, 5.898], [2.498, 1.435, 5.897], [0.99, 4.309, 6.726], [3.482, 8.627, 6.726], [0.756, 7.324, 6.759], [3.247, 3.006, 6.759], [3.27, 5.63, 6.771], [0.777, 1.313, 6.771], [0.006, 2.886, 7.536], [2.499, 7.203, 7.536], [2.51, 4.312, 8.132], [0.017, 8.628, 8.132], [4.185, 1.5, 8.967], [1.694, 5.817, 8.967], [1.783, 8.467, 9.01], [4.276, 4.151, 9.01], [4.0, 7.227, 9.032], [1.507, 2.911, 9.031], [2.448, 1.456, 9.807], [4.941, 5.773, 9.807], [0.008, 2.752, 10.366], [2.5, 7.069, 10.366], [3.448, 5.594, 11.06], [0.955, 1.278, 11.061], [3.316, 2.57, 11.156], [0.825, 6.887, 11.155], [0.745, 3.987, 11.847], [3.237, 8.304, 11.847], [2.7, 4.142, 11.908], [0.208, 8.458, 11.908], [0.506, 4.029, 13.812], [2.998, 8.346, 13.812], [3.123, 2.649, 14.012], [0.63, 6.965, 14.012], [3.13, 5.432, 14.017], [0.638, 1.116, 14.017], [0.193, 2.659, 16.265], [2.685, 6.976, 16.265], [2.686, 1.093, 16.259], [0.194, 5.409, 16.259], [2.792, 4.03, 16.246], [0.3, 8.347, 16.246], [0.558, 4.037, 18.591], [3.05, 8.353, 18.591], [3.191, 5.426, 18.591], [0.698, 1.11, 18.591], [3.188, 2.642, 18.589], [0.696, 6.958, 18.589], [2.825, 4.033, 20.919], [0.332, 8.35, 20.919], [5.168, 2.642, 20.93], [2.676, 6.959, 20.93], [5.17, 5.425, 20.927], [2.678, 1.109, 20.927]]}, "structure_relaxed_in_r2scan": {"lattice_angstrom": [[4.984, 0.0, 0.0], [0.0, 8.633, 0.0], [2.617, -0.574, 39.557]], "species": ["Ta", "Ta", "Pt", "Pt", "Pt", "Pt", "Pt", "Pt", "Pt", "Pt", "Ta", "Ta", "Ga", "Ga", "O", "O", "O", "O", "O", "O", "Ga", "Ga", "Ga", "Ga", "O", "O", "O", "O", "O", "O", "Ga", "Ga", "Ga", "Ga", "O", "O", "O", "O", "O", "O", "Ga", "Ga", "Ga", "Ga", "O", "O", "O", "O", "O", "O", "Ga", "Ga", "Ga", "Ga", "O", "O", "O", "O", "O", "O", "Ga", "Ga", "Ga", "Ga", "O", "O", "O", "O", "O", "O", "Ga", "Ga", "Ga", "Ga", "O", "O", "O", "O", "O", "O", "Ga", "Ga", "Ga", "Ga", "O", "O", "O", "O", "O", "O", "Ga", "Ga", "Ga", "Ga", "O", "O", "O", "O", "O", "O", "Ga", "Ga", "Ga", "Ga", "O", "O", "O", "O", "O", "O", "Ga", "Ga", "Ga", "Ga", "O", "O", "O", "O", "O", "O", "Ga", "Ga", "Ta", "Ta", "Pt", "Pt", "Pt", "Pt", "Pt", "Pt", "Pt", "Pt", "Ta", "Ta", "Ta", "Ta", "Pt", "Pt", "Pt", "Pt", "Ta", "Ta", "Pt", "Pt", "Pt", "Pt"], "cartesian_positions_angstrom": [[2.78, 4.613, -16.292], [0.288, 0.296, -16.292], [2.796, 1.641, -16.283], [0.304, 5.958, -16.284], [2.8, 7.565, -16.267], [0.308, 3.248, -16.267], [0.626, 7.518, -14.055], [3.118, 3.202, -14.055], [0.621, 1.666, -14.046], [3.113, 5.982, -14.046], [3.001, 0.3, -13.815], [0.509, 4.617, -13.815], [0.232, 0.17, -11.945], [2.724, 4.487, -11.945], [0.755, 4.66, -11.841], [3.248, 0.344, -11.841], [3.301, 6.03, -11.097], [0.808, 1.714, -11.097], [0.936, 7.382, -10.998], [3.428, 3.066, -10.998], [2.502, 1.564, -10.373], [0.011, 5.881, -10.373], [2.442, 7.171, -9.797], [4.935, 2.854, -9.797], [3.989, 1.41, -8.99], [1.498, 5.727, -8.989], [1.786, 0.159, -8.964], [4.276, 4.475, -8.966], [1.684, 2.806, -8.928], [4.176, 7.123, -8.928], [0.018, 8.635, -8.139], [2.51, 4.318, -8.139], [2.494, 1.43, -7.542], [0.001, 5.746, -7.542], [0.769, 7.314, -6.738], [3.261, 2.999, -6.738], [0.753, 1.308, -6.731], [3.244, 5.624, -6.731], [0.986, 4.333, -6.69], [3.478, 0.016, -6.691], [0.005, 2.882, -5.899], [2.497, 7.198, -5.899], [4.983, 0.003, -5.303], [2.49, 4.319, -5.302], [1.735, 8.507, -4.483], [4.233, 1.572, -4.476], [1.515, 2.876, -4.484], [4.227, 4.19, -4.483], [1.74, 5.888, -4.477], [4.008, 7.193, -4.484], [2.492, 1.439, -3.657], [0.0, 5.755, -3.657], [0.0, 2.878, -3.064], [2.492, 7.194, -3.064], [0.757, 4.445, -2.24], [3.249, 2.75, -2.24], [0.979, 1.439, -2.24], [3.249, 0.128, -2.24], [0.757, 7.066, -2.24], [3.471, 5.755, -2.24], [2.492, 4.316, -1.417], [0.0, 0.0, -1.417], [2.492, 1.439, -0.823], [0.0, 5.755, -0.823], [4.228, 1.311, 0.0], [1.736, 3.006, 0.0], [4.005, 4.316, 0.0], [1.736, 5.627, 0.0], [4.228, 7.322, 0.0], [1.513, 8.633, 0.0], [0.0, 2.878, 0.823], [2.492, 7.194, 0.823], [2.492, 4.316, 1.417], [4.984, 8.633, 1.417], [3.249, 5.884, 2.24], [0.757, 4.188, 2.24], [3.471, 2.878, 2.24], [0.757, 1.567, 2.24], [3.249, 8.505, 2.24], [0.979, 7.194, 2.24], [0.0, 5.755, 3.064], [2.492, 1.439, 3.064], [0.0, 2.878, 3.657], [2.492, 7.194, 3.657], [1.741, 2.746, 4.476], [4.227, 4.443, 4.483], [1.515, 5.758, 4.484], [4.233, 7.063, 4.476], [1.736, 0.126, 4.484], [4.007, 1.44, 4.483], [2.49, 4.314, 5.303], [4.983, 8.631, 5.303], [0.004, 5.752, 5.899], [2.497, 1.436, 5.899], [0.986, 4.304, 6.691], [3.478, 8.619, 6.69], [0.756, 7.325, 6.73], [3.248, 3.009, 6.73], [3.26, 5.634, 6.738], [0.77, 1.317, 6.738], [0.004, 2.887, 7.542], [2.495, 7.204, 7.542], [2.512, 4.314, 8.139], [0.019, 8.63, 8.138], [4.177, 1.51, 8.927], [1.685, 5.826, 8.926], [1.786, 8.475, 8.966], [4.281, 4.158, 8.964], [3.991, 7.222, 8.989], [1.498, 2.906, 8.989], [2.444, 1.462, 9.796], [4.936, 5.778, 9.796], [0.012, 2.751, 10.374], [2.505, 7.067, 10.373], [3.43, 5.566, 10.997], [0.938, 1.248, 10.996], [3.302, 2.601, 11.096], [0.81, 6.918, 11.096], [0.756, 3.972, 11.841], [3.248, 8.288, 11.841], [2.727, 4.144, 11.944], [0.234, 8.46, 11.944], [0.521, 4.016, 13.817], [3.013, 8.333, 13.817], [3.104, 2.649, 14.045], [0.612, 6.965, 14.045], [3.108, 5.438, 14.048], [0.616, 1.121, 14.048], [0.226, 2.673, 16.275], [2.719, 6.989, 16.275], [2.717, 1.07, 16.26], [0.225, 5.387, 16.26], [2.798, 4.026, 16.285], [0.305, 8.342, 16.285], [0.487, 4.033, 18.613], [2.979, 8.35, 18.613], [3.096, 5.419, 18.598], [0.604, 1.102, 18.598], [3.096, 2.637, 18.592], [0.604, 6.954, 18.592], [2.78, 4.029, 20.925], [0.288, 8.345, 20.925], [5.183, 2.647, 20.946], [2.691, 6.964, 20.946], [5.183, 5.423, 20.948], [2.691, 1.107, 20.948]]}}, {"contact_face": "(010)", "contact_strains_percent": [4.5, 2.4], "area_angstrom2": 43.0, "formula": "Ga44O66Pt24Ta12", "electron_barrier_eV": 0.87, "hole_barrier_eV": 3.75, "interface_energy_J_per_m2": 1.19, "k_mesh": [6, 4, 1], "largest_force_eV_per_angstrom": 0.17, "relaxation_settled": true, "thickest_mixed_layer_angstrom": 0.0, "contact_atoms": 36, "contact_atoms_over_3.6_angstrom_from_the_semiconductors": 24, "structure_from_the_learned_potential": {"lattice_angstrom": [[4.984, 0.0, 0.0], [0.0, 8.633, 0.0], [-2.463, -0.574, 39.543]], "species": ["Pt", "Pt", "Ta", "Ta", "Pt", "Pt", "Pt", "Pt", "Pt", "Pt", "Ta", "Ta", "Ga", "Ga", "O", "O", "O", "O", "O", "O", "Ga", "Ga", "Ga", "Ga", "O", "O", "O", "O", "O", "O", "Ga", "Ga", "Ga", "Ga", "O", "O", "O", "O", "O", "O", "Ga", "Ga", "Ga", "Ga", "O", "O", "O", "O", "O", "O", "Ga", "Ga", "Ga", "Ga", "O", "O", "O", "O", "O", "O", "Ga", "Ga", "Ga", "Ga", "O", "O", "O", "O", "O", "O", "Ga", "Ga", "Ga", "Ga", "O", "O", "O", "O", "O", "O", "Ga", "Ga", "Ga", "Ga", "O", "O", "O", "O", "O", "O", "Ga", "Ga", "Ga", "Ga", "O", "O", "O", "O", "O", "O", "Ga", "Ga", "Ga", "Ga", "O", "O", "O", "O", "O", "O", "Ga", "Ga", "Ga", "Ga", "O", "O", "O", "O", "O", "O", "Ga", "Ga", "Ta", "Ta", "Pt", "Pt", "Pt", "Pt", "Pt", "Pt", "Ta", "Ta", "Pt", "Pt", "Pt", "Pt", "Ta", "Ta", "Pt", "Pt", "Pt", "Pt", "Ta", "Ta", "Pt", "Pt"], "cartesian_positions_angstrom": [[2.689, 1.657, -16.268], [2.691, 7.548, -16.255], [2.795, 4.611, -16.24], [0.303, 0.295, -16.24], [0.196, 5.973, -16.268], [0.199, 3.232, -16.256], [3.128, 3.204, -14.016], [3.124, 5.988, -14.008], [0.636, 7.52, -14.016], [0.632, 1.671, -14.008], [2.994, 0.296, -13.812], [0.502, 4.612, -13.812], [2.703, 4.49, -11.906], [0.211, 0.174, -11.906], [3.237, 0.333, -11.848], [0.745, 4.649, -11.848], [3.318, 6.062, -11.155], [0.827, 1.746, -11.155], [3.448, 3.04, -11.057], [0.956, 7.356, -11.058], [2.501, 1.563, -10.363], [0.008, 5.88, -10.364], [4.942, 2.86, -9.805], [2.45, 7.177, -9.805], [4.0, 1.407, -9.03], [1.508, 5.723, -9.032], [1.783, 0.167, -9.008], [4.275, 4.483, -9.01], [1.694, 2.816, -8.965], [4.186, 7.132, -8.965], [2.509, 4.323, -8.131], [0.017, 0.006, -8.13], [2.497, 1.432, -7.534], [0.005, 5.748, -7.534], [3.271, 3.005, -6.771], [0.778, 7.321, -6.771], [0.754, 1.313, -6.757], [3.246, 5.628, -6.757], [3.48, 0.007, -6.724], [0.989, 4.323, -6.725], [0.005, 2.882, -5.895], [2.497, 7.198, -5.895], [4.981, 0.004, -5.292], [2.489, 4.32, -5.292], [1.736, 8.51, -4.504], [4.226, 1.575, -4.501], [1.518, 2.871, -4.507], [4.228, 4.193, -4.503], [1.734, 5.891, -4.5], [4.01, 7.187, -4.507], [2.492, 1.439, -3.657], [0.0, 5.755, -3.657], [0.0, 2.878, -3.064], [2.492, 7.194, -3.064], [0.757, 4.445, -2.24], [3.249, 2.75, -2.24], [0.979, 1.439, -2.24], [3.249, 0.128, -2.24], [0.757, 7.066, -2.24], [3.471, 5.755, -2.24], [2.492, 4.316, -1.417], [0.0, 0.0, -1.417], [2.492, 1.439, -0.823], [0.0, 5.755, -0.823], [4.228, 1.311, 0.0], [1.736, 3.006, 0.0], [4.005, 4.316, 0.0], [1.736, 5.627, 0.0], [4.228, 7.322, 0.0], [1.513, 8.633, 0.0], [0.0, 2.878, 0.823], [2.492, 7.194, 0.823], [2.492, 4.316, 1.417], [4.984, 8.633, 1.417], [3.249, 5.884, 2.24], [0.757, 4.188, 2.24], [3.471, 2.878, 2.24], [0.757, 1.567, 2.24], [3.249, 8.505, 2.24], [0.979, 7.194, 2.24], [0.0, 5.755, 3.064], [2.492, 1.439, 3.064], [0.0, 2.878, 3.657], [2.492, 7.194, 3.657], [1.734, 2.741, 4.501], [4.228, 4.44, 4.504], [1.519, 5.762, 4.507], [4.226, 7.058, 4.501], [1.736, 0.124, 4.504], [4.011, 1.446, 4.507], [2.489, 4.312, 5.292], [4.981, 8.629, 5.293], [0.005, 5.751, 5.895], [2.497, 1.435, 5.896], [0.989, 4.309, 6.723], [3.481, 8.625, 6.724], [3.246, 3.005, 6.757], [0.754, 7.322, 6.756], [0.778, 1.312, 6.771], [3.27, 5.629, 6.77], [0.005, 2.885, 7.535], [2.497, 7.201, 7.535], [2.509, 4.311, 8.131], [0.016, -0.006, 8.131], [4.184, 1.5, 8.964], [1.692, 5.816, 8.965], [4.275, 4.149, 9.009], [1.783, 8.466, 9.008], [1.507, 2.909, 9.03], [3.998, 7.225, 9.03], [2.448, 1.455, 9.805], [4.94, 5.771, 9.805], [0.007, 2.75, 10.364], [2.499, 7.067, 10.364], [0.955, 1.275, 11.058], [3.447, 5.592, 11.058], [0.824, 6.886, 11.153], [3.316, 2.57, 11.153], [0.744, 3.985, 11.848], [3.236, 8.301, 11.848], [0.208, 8.457, 11.907], [2.701, 4.14, 11.907], [0.503, 4.026, 13.81], [2.995, 8.342, 13.81], [0.63, 6.961, 14.01], [0.637, 1.115, 14.017], [3.129, 5.432, 14.017], [3.122, 2.644, 14.01], [0.192, 5.402, 16.26], [0.191, 2.66, 16.269], [0.298, 8.343, 16.239], [2.79, 4.026, 16.239], [2.684, 1.086, 16.26], [2.684, 6.976, 16.269], [0.683, 1.094, 18.581], [0.682, 6.961, 18.582], [0.579, 4.035, 18.608], [3.072, 8.352, 18.608], [3.176, 5.411, 18.581], [3.174, 2.644, 18.582], [0.714, 5.417, 20.962], [0.713, 2.65, 20.956], [0.603, 8.345, 20.934], [3.096, 4.028, 20.934], [3.207, 1.1, 20.962], [3.206, 6.967, 20.956]]}, "structure_relaxed_in_r2scan": {"lattice_angstrom": [[4.984, 0.0, 0.0], [0.0, 8.633, 0.0], [-2.408, -0.577, 39.561]], "species": ["Pt", "Pt", "Ta", "Ta", "Pt", "Pt", "Pt", "Pt", "Pt", "Pt", "Ta", "Ta", "Ga", "Ga", "O", "O", "O", "O", "O", "O", "Ga", "Ga", "Ga", "Ga", "O", "O", "O", "O", "O", "O", "Ga", "Ga", "Ga", "Ga", "O", "O", "O", "O", "O", "O", "Ga", "Ga", "Ga", "Ga", "O", "O", "O", "O", "O", "O", "Ga", "Ga", "Ga", "Ga", "O", "O", "O", "O", "O", "O", "Ga", "Ga", "Ga", "Ga", "O", "O", "O", "O", "O", "O", "Ga", "Ga", "Ga", "Ga", "O", "O", "O", "O", "O", "O", "Ga", "Ga", "Ga", "Ga", "O", "O", "O", "O", "O", "O", "Ga", "Ga", "Ga", "Ga", "O", "O", "O", "O", "O", "O", "Ga", "Ga", "Ga", "Ga", "O", "O", "O", "O", "O", "O", "Ga", "Ga", "Ga", "Ga", "O", "O", "O", "O", "O", "O", "Ga", "Ga", "Ta", "Ta", "Pt", "Pt", "Pt", "Pt", "Pt", "Pt", "Ta", "Ta", "Pt", "Pt", "Pt", "Pt", "Ta", "Ta", "Pt", "Pt", "Pt", "Pt", "Ta", "Ta", "Pt", "Pt"], "cartesian_positions_angstrom": [[2.735, 1.643, -16.274], [2.732, 7.566, -16.248], [2.797, 4.61, -16.286], [0.304, 0.293, -16.286], [0.243, 5.96, -16.274], [0.24, 3.249, -16.248], [3.103, 3.196, -14.046], [3.101, 5.98, -14.041], [0.611, 7.513, -14.046], [0.609, 1.664, -14.041], [3.011, 0.304, -13.818], [0.519, 4.62, -13.818], [2.721, 4.487, -11.939], [0.229, 0.171, -11.939], [3.247, 0.346, -11.836], [0.755, 4.663, -11.836], [3.294, 6.031, -11.09], [0.803, 1.714, -11.09], [3.426, 3.065, -10.995], [0.936, 7.381, -10.998], [2.501, 1.563, -10.376], [0.009, 5.881, -10.377], [4.932, 2.858, -9.795], [2.44, 7.175, -9.795], [3.988, 1.41, -8.992], [1.496, 5.725, -8.994], [1.787, 0.164, -8.958], [4.279, 4.48, -8.961], [1.681, 2.808, -8.926], [4.172, 7.123, -8.924], [2.51, 4.321, -8.139], [0.017, 0.004, -8.139], [2.495, 1.435, -7.542], [0.004, 5.75, -7.542], [3.259, 3.006, -6.735], [0.769, 7.321, -6.736], [0.755, 1.306, -6.725], [3.248, 5.621, -6.725], [3.477, 0.017, -6.689], [0.987, 4.332, -6.69], [0.004, 2.883, -5.9], [2.497, 7.199, -5.9], [4.98, 0.002, -5.301], [2.487, 4.32, -5.3], [1.733, 8.508, -4.483], [4.232, 1.573, -4.478], [1.514, 2.872, -4.486], [4.224, 4.191, -4.482], [1.739, 5.891, -4.477], [4.007, 7.189, -4.485], [2.492, 1.439, -3.657], [0.0, 5.755, -3.657], [0.0, 2.878, -3.064], [2.492, 7.194, -3.064], [0.757, 4.445, -2.24], [3.249, 2.75, -2.24], [0.979, 1.439, -2.24], [3.249, 0.128, -2.24], [0.757, 7.066, -2.24], [3.471, 5.755, -2.24], [2.492, 4.316, -1.417], [0.0, 0.0, -1.417], [2.492, 1.439, -0.823], [0.0, 5.755, -0.823], [4.228, 1.311, 0.0], [1.736, 3.006, 0.0], [4.005, 4.316, 0.0], [1.736, 5.627, 0.0], [4.228, 7.322, 0.0], [1.513, 8.633, 0.0], [0.0, 2.878, 0.823], [2.492, 7.194, 0.823], [2.492, 4.316, 1.417], [4.984, 8.633, 1.417], [3.249, 5.884, 2.24], [0.757, 4.188, 2.24], [3.471, 2.878, 2.24], [0.757, 1.567, 2.24], [3.249, 8.505, 2.24], [0.979, 7.194, 2.24], [0.0, 5.755, 3.064], [2.492, 1.439, 3.064], [0.0, 2.878, 3.657], [2.492, 7.194, 3.657], [1.739, 2.743, 4.48], [4.225, 4.441, 4.483], [1.514, 5.762, 4.487], [4.231, 7.059, 4.48], [1.734, 0.124, 4.483], [4.007, 1.444, 4.487], [2.488, 4.314, 5.301], [4.981, 8.63, 5.3], [0.004, 5.749, 5.9], [2.496, 1.432, 5.9], [0.988, 4.299, 6.693], [3.482, 8.614, 6.69], [3.244, 3.01, 6.725], [0.75, 7.326, 6.727], [0.766, 1.315, 6.733], [3.259, 5.632, 6.736], [0.0, 2.884, 7.542], [2.492, 7.202, 7.542], [2.514, 4.314, 8.14], [0.02, -0.001, 8.14], [4.17, 1.509, 8.927], [1.68, 5.825, 8.925], [4.288, 4.157, 8.959], [1.791, 8.472, 8.961], [1.491, 2.916, 8.994], [3.985, 7.229, 8.992], [2.437, 1.464, 9.795], [4.931, 5.78, 9.796], [0.006, 2.753, 10.379], [2.5, 7.069, 10.379], [0.933, 1.254, 11.001], [3.426, 5.57, 11.001], [0.803, 6.919, 11.096], [3.293, 2.601, 11.096], [0.76, 3.967, 11.844], [3.252, 8.284, 11.844], [0.228, 8.463, 11.943], [2.72, 4.146, 11.943], [0.502, 4.008, 13.822], [2.994, 8.324, 13.822], [0.618, 6.974, 14.048], [0.617, 1.117, 14.056], [3.109, 5.433, 14.056], [3.11, 2.658, 14.048], [0.502, 5.377, 16.261], [0.504, 2.672, 16.296], [0.454, 8.338, 16.303], [2.946, 4.021, 16.303], [2.994, 1.061, 16.261], [2.996, 6.988, 16.296], [0.213, 1.093, 18.618], [0.211, 6.947, 18.608], [0.317, 4.031, 18.637], [2.809, 8.348, 18.637], [2.705, 5.409, 18.618], [2.703, 2.63, 18.608], [0.616, 5.425, 20.967], [0.613, 2.644, 20.958], [0.514, 8.34, 20.946], [3.006, 4.023, 20.946], [3.108, 1.108, 20.967], [3.105, 6.96, 20.958]]}}, {"contact_face": "(310)", "contact_strains_percent": [4.5, 3.3], "area_angstrom2": 43.0, "formula": "Ga40O60Pt22Ta13", "electron_barrier_eV": 0.57, "hole_barrier_eV": 4.05, "interface_energy_J_per_m2": 1.53, "k_mesh": [6, 4, 1], "largest_force_eV_per_angstrom": 0.071, "relaxation_settled": true, "thickest_mixed_layer_angstrom": 0.1, "contact_atoms": 35, "contact_atoms_over_3.6_angstrom_from_the_semiconductors": 23, "structure_from_the_learned_potential": {"lattice_angstrom": [[4.984, 0.0, 0.0], [0.0, 8.633, 0.0], [-1.806, -4.012, 37.346]], "species": ["Ta", "Pt", "Pt", "Pt", "Pt", "Ta", "Ga", "Ta", "O", "Ga", "O", "O", "O", "O", "O", "Ga", "Ga", "Ga", "Ga", "O", "O", "O", "O", "O", "O", "Ga", "Ga", "Ga", "Ga", "O", "O", "O", "O", "O", "O", "Ga", "Ga", "Ga", "Ga", "O", "O", "O", "O", "O", "O", "Ga", "Ga", "Ga", "Ga", "O", "O", "O", "O", "O", "O", "Ga", "Ga", "Ga", "Ga", "O", "O", "O", "O", "O", "O", "Ga", "Ga", "Ga", "Ga", "O", "O", "O", "O", "O", "O", "Ga", "Ga", "Ga", "Ga", "O", "O", "O", "O", "O", "O", "Ga", "Ga", "Ga", "Ga", "O", "O", "O", "O", "O", "O", "Ga", "Ga", "Ga", "Ga", "O", "O", "O", "O", "O", "Ga", "O", "Ta", "Ga", "Ta", "Pt", "Pt", "Pt", "Pt", "Ta", "Pt", "Pt", "Ta", "Pt", "Ta", "Pt", "Pt", "Ta", "Pt", "Pt", "Ta", "Pt", "Pt", "Ta", "Pt", "Pt", "Ta", "Pt", "Pt", "Ta", "Pt"], "cartesian_positions_angstrom": [[4.686, 1.213, -13.03], [4.884, 7.144, -12.816], [4.334, 4.052, -12.419], [2.415, 6.102, -11.783], [2.13, 0.406, -11.797], [1.827, 3.314, -11.625], [4.211, 1.733, -10.577], [4.954, 5.787, -10.465], [1.901, 3.305, -9.755], [2.461, 7.477, -9.752], [4.295, 7.327, -9.25], [4.194, 4.715, -9.036], [1.448, 5.941, -8.919], [1.713, 0.268, -8.854], [4.068, 1.517, -8.806], [2.493, 4.39, -8.25], [0.044, 0.064, -8.058], [2.564, 1.393, -7.55], [0.015, 5.751, -7.465], [3.216, 3.053, -6.848], [0.993, 4.272, -6.844], [3.236, 5.674, -6.783], [0.74, 7.331, -6.709], [3.505, 8.611, -6.705], [0.819, 1.35, -6.694], [-0.007, 2.879, -5.928], [2.49, 7.196, -5.872], [4.984, 0.004, -5.256], [2.487, 4.302, -5.339], [1.739, 8.499, -4.488], [4.212, 1.586, -4.519], [1.517, 2.883, -4.506], [4.238, 4.198, -4.562], [1.723, 5.866, -4.532], [4.002, 7.187, -4.485], [2.492, 1.439, -3.657], [0.0, 5.755, -3.657], [0.0, 2.878, -3.064], [2.492, 7.194, -3.064], [0.757, 4.445, -2.24], [3.249, 2.75, -2.24], [0.979, 1.439, -2.24], [3.249, 0.128, -2.24], [0.757, 7.066, -2.24], [3.471, 5.755, -2.24], [2.492, 4.316, -1.417], [0.0, 0.0, -1.417], [2.492, 1.439, -0.823], [0.0, 5.755, -0.823], [4.228, 1.311, 0.0], [1.736, 3.006, 0.0], [4.005, 4.316, 0.0], [1.736, 5.627, 0.0], [4.228, 7.322, 0.0], [1.513, 8.633, 0.0], [0.0, 2.878, 0.823], [2.492, 7.194, 0.823], [2.492, 4.316, 1.417], [4.984, 8.633, 1.417], [3.249, 5.884, 2.24], [0.757, 4.188, 2.24], [3.471, 2.878, 2.24], [0.757, 1.567, 2.24], [3.249, 8.505, 2.24], [0.979, 7.194, 2.24], [0.0, 5.755, 3.064], [2.492, 1.439, 3.064], [0.0, 2.878, 3.657], [2.492, 7.194, 3.657], [1.738, 2.749, 4.515], [4.229, 4.433, 4.516], [1.52, 5.757, 4.512], [4.221, 7.054, 4.5], [1.737, 0.13, 4.502], [4.009, 1.451, 4.51], [2.493, 4.315, 5.314], [4.98, 8.629, 5.274], [0.009, 5.738, 5.891], [2.491, 1.45, 5.894], [3.478, 0.009, 6.719], [0.754, 7.323, 6.721], [0.985, 4.307, 6.758], [3.272, 5.606, 6.768], [0.772, 1.328, 6.779], [3.244, 2.995, 6.816], [2.495, 7.192, 7.488], [0.01, 2.888, 7.583], [0.006, -0.007, 8.097], [2.507, 4.315, 8.175], [1.68, 5.842, 8.942], [3.978, 7.216, 8.948], [1.756, 8.491, 8.947], [4.249, 1.514, 9.032], [4.268, 4.14, 9.094], [1.508, 2.921, 9.094], [2.481, 1.437, 9.696], [4.92, 5.802, 9.791], [2.454, 7.126, 10.294], [4.993, 2.804, 10.484], [3.418, 5.678, 11.051], [0.789, 6.922, 11.103], [1.058, 1.252, 11.161], [3.293, 2.484, 11.285], [3.19, 8.499, 11.489], [0.041, 8.351, 11.985], [0.597, 3.892, 11.993], [2.542, 1.404, 12.698], [3.276, 5.452, 12.82], [0.685, 3.864, 13.86], [0.096, 1.093, 14.016], [0.324, 6.8, 14.048], [3.161, 3.148, 14.659], [2.62, 0.055, 15.053], [2.75, 5.986, 15.264], [0.205, 5.18, 16.227], [0.715, 2.41, 16.294], [0.244, 8.118, 16.325], [2.728, 7.421, 17.484], [2.978, 1.598, 17.428], [2.717, 4.41, 17.424], [0.574, 0.923, 18.583], [0.237, 3.775, 18.604], [0.272, 6.668, 18.666], [2.607, 2.984, 19.73], [2.851, 5.916, 19.786], [3.051, 0.214, 19.865], [0.487, 5.142, 20.906], [0.437, 8.046, 20.975], [0.105, 2.277, 21.015], [2.924, 7.422, 22.168], [2.695, 1.591, 22.174], [3.014, 4.405, 22.099], [-0.013, 0.761, 23.291], [0.47, 3.716, 23.268], [0.439, 6.612, 23.34]]}, "structure_relaxed_in_r2scan": {"lattice_angstrom": [[4.984, 0.0, 0.0], [0.0, 8.633, 0.0], [-1.778, -3.999, 37.309]], "species": ["Ta", "Pt", "Pt", "Pt", "Pt", "Ta", "Ga", "Ta", "O", "Ga", "O", "O", "O", "O", "O", "Ga", "Ga", "Ga", "Ga", "O", "O", "O", "O", "O", "O", "Ga", "Ga", "Ga", "Ga", "O", "O", "O", "O", "O", "O", "Ga", "Ga", "Ga", "Ga", "O", "O", "O", "O", "O", "O", "Ga", "Ga", "Ga", "Ga", "O", "O", "O", "O", "O", "O", "Ga", "Ga", "Ga", "Ga", "O", "O", "O", "O", "O", "O", "Ga", "Ga", "Ga", "Ga", "O", "O", "O", "O", "O", "O", "Ga", "Ga", "Ga", "Ga", "O", "O", "O", "O", "O", "O", "Ga", "Ga", "Ga", "Ga", "O", "O", "O", "O", "O", "O", "Ga", "Ga", "Ga", "Ga", "O", "O", "O", "O", "O", "Ga", "O", "Ta", "Ga", "Ta", "Pt", "Pt", "Pt", "Pt", "Ta", "Pt", "Pt", "Ta", "Pt", "Ta", "Pt", "Pt", "Ta", "Pt", "Pt", "Ta", "Pt", "Pt", "Ta", "Pt", "Pt", "Ta", "Pt", "Pt", "Ta", "Pt"], "cartesian_positions_angstrom": [[4.554, 1.211, -12.996], [4.849, 7.079, -12.808], [4.384, 4.068, -12.433], [2.404, 6.073, -11.74], [1.977, 0.448, -11.756], [1.894, 3.27, -11.628], [4.238, 1.622, -10.53], [4.941, 5.751, -10.464], [1.919, 3.295, -9.741], [2.465, 7.486, -9.76], [4.268, 7.296, -9.165], [4.199, 4.692, -8.99], [1.438, 5.937, -8.885], [1.726, 0.238, -8.782], [4.087, 1.499, -8.749], [2.482, 4.397, -8.271], [0.049, 0.04, -8.025], [2.572, 1.388, -7.528], [0.01, 5.753, -7.485], [3.219, 3.045, -6.805], [0.994, 4.281, -6.802], [3.242, 5.669, -6.74], [0.73, 7.32, -6.655], [3.505, 8.617, -6.644], [0.825, 1.343, -6.646], [-0.007, 2.883, -5.932], [2.487, 7.191, -5.869], [4.984, 0.004, -5.246], [2.487, 4.303, -5.352], [1.735, 8.497, -4.452], [4.219, 1.584, -4.479], [1.52, 2.89, -4.475], [4.232, 4.195, -4.528], [1.731, 5.864, -4.496], [3.999, 7.191, -4.447], [2.492, 1.439, -3.657], [0.0, 5.755, -3.657], [0.0, 2.878, -3.064], [2.492, 7.194, -3.064], [0.757, 4.445, -2.24], [3.249, 2.75, -2.24], [0.979, 1.439, -2.24], [3.249, 0.128, -2.24], [0.757, 7.066, -2.24], [3.471, 5.755, -2.24], [2.492, 4.316, -1.417], [0.0, 0.0, -1.417], [2.492, 1.439, -0.823], [0.0, 5.755, -0.823], [4.228, 1.311, 0.0], [1.736, 3.006, 0.0], [4.005, 4.316, 0.0], [1.736, 5.627, 0.0], [4.228, 7.322, 0.0], [1.513, 8.633, 0.0], [0.0, 2.878, 0.823], [2.492, 7.194, 0.823], [2.492, 4.316, 1.417], [4.984, 8.633, 1.417], [3.249, 5.884, 2.24], [0.757, 4.188, 2.24], [3.471, 2.878, 2.24], [0.757, 1.567, 2.24], [3.249, 8.505, 2.24], [0.979, 7.194, 2.24], [0.0, 5.755, 3.064], [2.492, 1.439, 3.064], [0.0, 2.878, 3.657], [2.492, 7.194, 3.657], [1.742, 2.75, 4.485], [4.223, 4.435, 4.484], [1.517, 5.75, 4.483], [4.226, 7.058, 4.467], [1.731, 0.132, 4.471], [4.006, 1.447, 4.477], [2.492, 4.313, 5.326], [4.978, 8.631, 5.279], [0.008, 5.732, 5.89], [2.488, 1.452, 5.896], [3.474, 0.002, 6.67], [0.754, 7.323, 6.679], [0.976, 4.295, 6.722], [3.261, 5.607, 6.722], [0.76, 1.328, 6.732], [3.245, 2.999, 6.777], [2.49, 7.191, 7.475], [0.007, 2.882, 7.6], [0.004, -0.003, 8.094], [2.503, 4.308, 8.185], [1.667, 5.848, 8.886], [3.972, 7.207, 8.878], [1.758, 8.504, 8.89], [4.237, 1.518, 8.98], [4.26, 4.144, 9.051], [1.501, 2.908, 9.049], [2.486, 1.433, 9.726], [4.905, 5.806, 9.768], [2.442, 7.153, 10.26], [4.996, 2.795, 10.516], [3.39, 5.696, 10.99], [0.767, 6.955, 11.022], [1.055, 1.253, 11.125], [3.278, 2.5, 11.232], [3.208, 8.534, 11.396], [0.025, 8.34, 11.996], [0.574, 3.898, 11.985], [2.536, 1.442, 12.706], [3.238, 5.569, 12.771], [0.599, 3.915, 13.872], [0.088, 1.116, 13.979], [0.494, 6.747, 14.004], [3.094, 3.121, 14.678], [2.627, 0.106, 15.045], [2.912, 5.982, 15.238], [0.364, 5.246, 16.284], [0.631, 2.462, 16.273], [0.27, 8.138, 16.285], [2.751, 7.365, 17.429], [2.922, 1.606, 17.412], [2.867, 4.397, 17.4], [0.437, 0.925, 18.54], [0.324, 3.757, 18.618], [0.26, 6.713, 18.66], [2.753, 2.992, 19.75], [2.849, 5.912, 19.774], [2.946, 0.196, 19.803], [0.459, 5.114, 20.887], [0.386, 8.065, 20.934], [0.278, 2.267, 21.02], [2.826, 7.438, 22.159], [2.775, 1.586, 22.142], [2.954, 4.468, 22.123], [0.08, 0.717, 23.281], [0.444, 3.691, 23.268], [0.346, 6.565, 23.264]]}}], "notes_on_the_results": {"notes": ["the search could add or remove atoms at the chemical potentials given, as if from a reservoir, and the interface energy includes what that gained; had the two crystals been their only source, with pure elements left over, the same cells would give 1.50 J/m², or less if those elements reacted in turn"]}, "run_times": ["structure search with the learned potential PET-MAD, 4 runs (135 to 146 atoms): 477 to 796 s each on 16 vCPUs (AMD EPYC, Intel Xeon).", "r²SCAN relaxation in our DFT code, 3 runs (135 to 146 atoms): 339 to 851 s each on 16 vCPUs (Intel Xeon).", "r²SCAN single point in our DFT code (146 atoms): 1,430 s on 16 vCPUs (Intel Xeon).", "r²SCAN single point in our DFT code, 2 runs (135 to 146 atoms): 303 to 722 s each on 16 vCPUs (Intel Xeon)."]}